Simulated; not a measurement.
{"formula": "Fe(NH3)2C2O4", "space_group": "C2/c", "property": "phonon spectrum", "method": {"name": "harmonic phonons by finite displacements in r²SCAN+U+rVV10", "program": "The DFT code for the forces and phonopy 4.13 for the dynamical matrices, with our own scripts for the force constants, their interpolation and the sums", "known_error": "In our tests of r²SCAN on magnetic insulators, mostly with a U, the highest optical frequency at Γ, without any longitudinal shift, was typically 1% from the measured one and at worst 35% (17 crystals), and the entropy, which lacks the spins' part, up to 22% too low (4). Those tests had phonopy's usual interpolation, and not this one, which hasn't been tested against measurement. It's least sure for the softest sound waves, which it can make too stiff or too soft, and so for the displacements, above all in layers, chains or molecules."}, "notes": ["The force constants are from frozen waves at 6 distinct wavevectors, on a superlattice that is at least 13 Å across.", "The LO–TO splitting is from Born charges and ε∞ found by perturbation theory with PBEsol+U, on the crystal as relaxed in PBEsol+U, with a U of 3.5 eV on Fe, so the longitudinal modes and the highest frequency are less sure than the rest.", "The optical frequencies at Γ are without the shift of the longitudinal modes.", "The sums over the modes are given whether or not the crystal survives to each temperature, and leave out anharmonicity, thermal expansion and the spins' part.", "An instability between the calculated wavevectors could be missed, as could a weak one to a uniform strain.", "The Debye temperature is that of a Debye spectrum with the same mean frequency, and can lie far from the usual one, which rests on the sound waves.", "Wavevectors q are in the reciprocal axes of the conventional cell.", "The remaining notes are on the crystal's structure and ground state.", "In our tests on oxides, the gap in r²SCAN with a U missed measured ones by 0.5 eV on average, and was about as often too wide as too narrow.", "r²SCAN+U+rVV10 can choose the wrong magnetic order, or give one to a crystal that really has none."], "caution": "Some of these results are doubtful; see the notes after them.", "values": {"has_imaginary_modes": null, "highest_frequency_cm-1": 3498, "optical_frequencies_at_gamma_cm-1": [72, 86, 94, 101, 110, 120, 124, 129, 136, 150, 154, 169, 173, 182, 192, 197, 199, 200, 206, 221, 222, 236, 239, 257, 257, 261, 268, 270, 270, 365, 383, 387, 388, 395, 402, 474, 487, 488, 507, 580, 587, 589, 594, 596, 604, 633, 636, 654, 664, 787, 789, 856, 857, 904, 906, 1291, 1291, 1299, 1304, 1342, 1346, 1440, 1440, 1599, 1614, 1616, 1625, 1658, 1661, 1664, 1665, 1679, 1682, 1684, 1695, 3369, 3371, 3378, 3382, 3453, 3453, 3464, 3465, 3483, 3484, 3484, 3488], "highest_longitudinal_frequency_at_gamma_cm-1": 3498, "frequencies_at_zone_boundary_cm-1": {"q = (1/2, 1/2, 1/2)": [28, 36, 56, 74, 83, 93, 104, 118, 122, 123, 141, 148, 154, 161, 163, 175, 176, 179, 191, 191, 203, 210, 221, 227, 230, 238, 254, 258, 259, 264, 271, 275, 368, 371, 390, 390, 397, 404, 481, 482, 499, 500, 579, 587, 589, 592, 597, 599, 637, 645, 658, 662, 788, 789, 856, 857, 905, 905, 1291, 1297, 1301, 1304, 1345, 1345, 1440, 1440, 1612, 1617, 1627, 1635, 1658, 1664, 1668, 1672, 1677, 1679, 1688, 1700, 3372, 3373, 3381, 3381, 3458, 3459, 3461, 3461, 3484, 3485, 3486, 3489], "q = (0, 0, 1/2)": [39, 39, 63, 63, 90, 90, 110, 110, 117, 117, 138, 138, 159, 159, 171, 171, 186, 186, 194, 194, 200, 200, 221, 221, 234, 234, 259, 259, 263, 263, 276, 276, 376, 376, 393, 393, 394, 394, 481, 481, 497, 497, 586, 586, 591, 591, 597, 597, 644, 644, 654, 654, 792, 792, 857, 857, 905, 905, 1295, 1295, 1301, 1301, 1348, 1348, 1440, 1440, 1609, 1609, 1635, 1635, 1657, 1657, 1673, 1673, 1677, 1677, 1692, 1692, 3370, 3370, 3380, 3380, 3453, 3453, 3466, 3466, 3483, 3483, 3490, 3490], "q = (1, 0, 0)": [40, 47, 52, 62, 74, 96, 109, 116, 132, 135, 141, 148, 150, 154, 163, 167, 173, 189, 194, 201, 207, 209, 217, 218, 243, 249, 255, 256, 262, 265, 267, 269, 362, 379, 388, 391, 397, 400, 477, 486, 488, 506, 581, 583, 588, 590, 598, 599, 647, 648, 649, 654, 787, 793, 856, 858, 904, 906, 1289, 1291, 1303, 1319, 1343, 1353, 1440, 1440, 1589, 1603, 1616, 1643, 1655, 1657, 1661, 1671, 1675, 1684, 1697, 1710, 3373, 3375, 3376, 3379, 3454, 3454, 3462, 3472, 3483, 3484, 3486, 3491], "q = (1, 0, 1/2)": [41, 41, 63, 63, 70, 70, 99, 99, 125, 125, 150, 150, 153, 153, 172, 172, 191, 191, 199, 199, 211, 211, 215, 215, 232, 232, 260, 260, 264, 264, 278, 278, 380, 380, 383, 383, 396, 396, 486, 486, 498, 498, 587, 587, 591, 591, 600, 600, 640, 640, 658, 658, 788, 788, 857, 857, 905, 905, 1291, 1291, 1307, 1307, 1345, 1345, 1440, 1440, 1603, 1603, 1626, 1626, 1657, 1657, 1666, 1666, 1680, 1680, 1702, 1702, 3375, 3375, 3378, 3378, 3454, 3454, 3465, 3465, 3484, 3484, 3486, 3486], "q = (1/2, 1/2, 0)": [45, 54, 69, 77, 78, 85, 106, 114, 126, 132, 132, 141, 153, 155, 159, 163, 178, 180, 189, 197, 200, 215, 223, 226, 241, 243, 251, 256, 261, 266, 270, 271, 349, 388, 389, 393, 395, 407, 477, 487, 489, 507, 579, 585, 589, 590, 596, 601, 641, 650, 653, 657, 787, 792, 856, 857, 904, 906, 1294, 1297, 1301, 1302, 1344, 1348, 1440, 1440, 1608, 1612, 1628, 1638, 1653, 1657, 1665, 1665, 1679, 1682, 1684, 1714, 3372, 3373, 3377, 3386, 3459, 3459, 3459, 3464, 3483, 3484, 3486, 3488]}, "dispersion_cm-1": {"(ζ, 0, 0)": {"ζ = 0": [0, 0, 0, 72, 90, 94, 101, 110, 120, 124, 129, 136, 154, 159, 169, 173, 182, 192, 199, 200, 202, 221, 222, 224, 236, 239, 257, 257, 261, 269, 270, 270, 366, 385, 387, 388, 395, 402, 477, 487, 488, 507, 581, 587, 589, 594, 596, 604, 634, 636, 654, 664, 789, 795, 856, 857, 904, 906, 1291, 1299, 1304, 1308, 1346, 1352, 1440, 1441, 1600, 1614, 1616, 1625, 1658, 1661, 1665, 1670, 1679, 1682, 1685, 1695, 3371, 3372, 3378, 3382, 3453, 3453, 3465, 3472, 3484, 3484, 3488, 3488], "ζ = 1/2*": [23, 35, 66, 68, 71, 79, 107, 111, 119, 132, 141, 148, 151, 159, 162, 174, 184, 186, 189, 206, 207, 212, 215, 222, 240, 242, 256, 259, 261, 268, 268, 270, 364, 381, 386, 393, 397, 400, 477, 487, 488, 506, 579, 587, 587, 594, 598, 598, 638, 642, 654, 660, 788, 794, 856, 858, 904, 906, 1290, 1294, 1304, 1314, 1345, 1353, 1440, 1440, 1597, 1600, 1620, 1635, 1656, 1659, 1662, 1670, 1675, 1684, 1691, 1703, 3372, 3373, 3377, 3381, 3453, 3454, 3464, 3472, 3484, 3484, 3486, 3489], "ζ = 1": [40, 47, 52, 62, 74, 96, 109, 116, 132, 135, 141, 148, 150, 154, 163, 167, 173, 189, 194, 201, 207, 209, 217, 218, 243, 249, 255, 256, 262, 265, 267, 269, 362, 379, 388, 391, 397, 400, 477, 486, 488, 506, 581, 583, 588, 590, 598, 599, 647, 648, 649, 654, 787, 793, 856, 858, 904, 906, 1289, 1291, 1303, 1319, 1343, 1353, 1440, 1440, 1589, 1603, 1616, 1643, 1655, 1657, 1661, 1671, 1675, 1684, 1697, 1710, 3373, 3375, 3376, 3379, 3454, 3454, 3462, 3472, 3483, 3484, 3486, 3491]}, "(0, ζ, 0)": {"ζ = 0": [0, 0, 0, 72, 86, 94, 101, 111, 120, 124, 129, 141, 150, 154, 169, 173, 182, 195, 197, 199, 200, 206, 222, 226, 236, 239, 257, 261, 261, 268, 270, 283, 365, 383, 387, 388, 395, 405, 474, 487, 489, 507, 580, 587, 589, 594, 596, 604, 633, 653, 654, 664, 787, 792, 856, 857, 904, 906, 1291, 1299, 1299, 1304, 1342, 1349, 1440, 1441, 1599, 1614, 1625, 1627, 1658, 1662, 1664, 1665, 1679, 1682, 1684, 1723, 3369, 3371, 3378, 3391, 3453, 3462, 3464, 3465, 3483, 3484, 3484, 3488], "ζ = 1/2*": [38, 53, 64, 74, 83, 96, 109, 113, 121, 126, 141, 143, 146, 151, 157, 162, 184, 185, 189, 194, 199, 216, 222, 228, 240, 240, 253, 254, 263, 264, 271, 272, 349, 387, 388, 394, 394, 406, 475, 487, 490, 508, 579, 589, 589, 592, 592, 601, 642, 651, 653, 658, 788, 790, 856, 858, 904, 906, 1291, 1299, 1301, 1305, 1344, 1347, 1440, 1440, 1608, 1614, 1628, 1635, 1653, 1659, 1664, 1667, 1678, 1681, 1684, 1716, 3372, 3373, 3377, 3386, 3459, 3459, 3459, 3464, 3483, 3484, 3487, 3488], "ζ = 1": [40, 47, 52, 62, 74, 96, 109, 116, 132, 135, 141, 148, 150, 154, 163, 167, 173, 189, 194, 201, 207, 209, 217, 218, 243, 249, 255, 256, 262, 265, 267, 269, 362, 379, 388, 391, 397, 400, 477, 486, 488, 506, 581, 583, 588, 590, 598, 599, 647, 648, 649, 654, 787, 793, 856, 858, 904, 906, 1289, 1291, 1303, 1319, 1343, 1353, 1440, 1440, 1589, 1603, 1616, 1643, 1655, 1657, 1661, 1671, 1675, 1684, 1697, 1710, 3373, 3375, 3376, 3379, 3454, 3454, 3462, 3472, 3483, 3484, 3486, 3491]}, "(0, 0, ζ)": {"ζ = 0": [0, 0, 0, 72, 87, 94, 101, 110, 120, 125, 129, 136, 150, 154, 169, 173, 182, 192, 197, 199, 200, 212, 221, 222, 236, 239, 257, 257, 261, 270, 270, 293, 369, 384, 387, 388, 395, 402, 475, 487, 488, 507, 582, 587, 589, 594, 596, 604, 636, 639, 654, 664, 789, 792, 856, 857, 904, 906, 1291, 1295, 1299, 1304, 1346, 1347, 1440, 1441, 1614, 1616, 1625, 1633, 1658, 1661, 1664, 1665, 1679, 1682, 1695, 1697, 3369, 3371, 3378, 3382, 3453, 3453, 3465, 3467, 3484, 3484, 3488, 3498], "ζ = 1/4*": [24, 24, 56, 68, 82, 95, 102, 105, 115, 126, 136, 136, 154, 160, 163, 183, 185, 187, 193, 198, 199, 204, 220, 222, 237, 237, 257, 261, 262, 266, 269, 287, 371, 382, 386, 391, 395, 399, 477, 485, 491, 504, 582, 588, 588, 595, 596, 599, 638, 644, 651, 661, 790, 793, 856, 857, 904, 906, 1292, 1297, 1298, 1303, 1347, 1348, 1440, 1441, 1608, 1618, 1627, 1636, 1657, 1659, 1665, 1671, 1679, 1679, 1693, 1695, 3369, 3371, 3379, 3381, 3453, 3453, 3465, 3467, 3483, 3484, 3488, 3495], "ζ = 1/2": [39, 39, 63, 63, 90, 90, 110, 110, 117, 117, 138, 138, 159, 159, 171, 171, 186, 186, 194, 194, 200, 200, 221, 221, 234, 234, 259, 259, 263, 263, 276, 276, 376, 376, 393, 393, 394, 394, 481, 481, 497, 497, 586, 586, 591, 591, 597, 597, 644, 644, 654, 654, 792, 792, 857, 857, 905, 905, 1295, 1295, 1301, 1301, 1348, 1348, 1440, 1440, 1609, 1609, 1635, 1635, 1657, 1657, 1673, 1673, 1677, 1677, 1692, 1692, 3370, 3370, 3380, 3380, 3453, 3453, 3466, 3466, 3483, 3483, 3490, 3490]}}, "density_of_states": {"bin_width_cm-1": 200, "percent_of_modes": [22, 19, 11, 7, 4, 0, 7, 2, 13, 0, 0, 0, 0, 0, 0, 0, 4, 9]}, "mean_frequency_cm-1": 1032, "mean_frequency_by_element_cm-1": {"Fe": 192, "C": 959, "O": 495, "N": 544, "H": 1718}, "debye_temperature_of_the_mean_frequency_K": 1980, "widest_gap_cm-1": 1646, "branch_groups": [{"branches": 32, "range_cm-1": [0, 298], "kinetic_energy_percent": {"O": 37, "N": 22, "H": 19, "Fe": 16}}, {"branches": 6, "range_cm-1": [349, 407], "kinetic_energy_percent": {"N": 43, "O": 32, "Fe": 13}}, {"branches": 4, "range_cm-1": [474, 508], "kinetic_energy_percent": {"O": 59, "C": 38}}, {"branches": 6, "range_cm-1": [578, 604], "kinetic_energy_percent": {"H": 59, "O": 27}}, {"branches": 4, "range_cm-1": [633, 664], "kinetic_energy_percent": {"H": 87}}, {"branches": 2, "range_cm-1": [787, 795], "kinetic_energy_percent": {"O": 74, "C": 24}}, {"branches": 2, "range_cm-1": [856, 858], "kinetic_energy_percent": {"C": 88, "O": 11}}, {"branches": 2, "range_cm-1": [904, 906], "kinetic_energy_percent": {"O": 74, "C": 26}}, {"branches": 4, "range_cm-1": [1289, 1319], "kinetic_energy_percent": {"H": 84, "N": 14}}, {"branches": 2, "range_cm-1": [1342, 1353], "kinetic_energy_percent": {"O": 54, "C": 44}}, {"branches": 2, "range_cm-1": [1440, 1441], "kinetic_energy_percent": {"C": 64, "O": 36}}, {"branches": 4, "range_cm-1": [1589, 1645], "kinetic_energy_percent": {"C": 51, "H": 29, "O": 19}}, {"branches": 8, "range_cm-1": [1653, 1723], "kinetic_energy_percent": {"H": 81, "C": 11}}, {"branches": 4, "range_cm-1": [3369, 3391], "kinetic_energy_percent": {"H": 97}}, {"branches": 4, "range_cm-1": [3453, 3472], "kinetic_energy_percent": {"H": 92}}, {"branches": 4, "range_cm-1": [3483, 3498], "kinetic_energy_percent": {"H": 92}}], "zero_point_energy_meV_per_atom": 192.0, "vibrational_free_energy_meV_per_atom": {"50 K": 192, "100 K": 190, "200 K": 183, "298 K": 171, "600 K": 110, "1000 K": -11}, "vibrational_entropy_J_per_K_mol_atoms": {"50 K": 1.4, "100 K": 4.2, "200 K": 9.6, "298 K": 14.0, "600 K": 24.2, "1000 K": 33.6}, "isochoric_heat_capacity_J_per_K_mol_atoms": {"50 K": 2.5, "100 K": 5.8, "200 K": 9.9, "298 K": 12.4, "600 K": 16.9, "1000 K": 19.9}, "isochoric_specific_heat_at_298_K_J_per_g_K": 1.04, "mean_on_site_force_constant_N_per_m": {"Fe": 174, "C": 865, "O": 416, "N": 805, "H": 269}, "rms_displacement_along_one_axis_at_298_K_Å": null, "rms_displacement_along_one_axis_at_0_K_Å": null, "rms_displacement_by_axis_at_298_K_Å": null}, "structure": {"cell": {"a": 13.175, "b": 6.731, "c": 8.809, "beta": 128.27}, "sites": [["Fe", "4e", 0, 0.2615, 0.25], ["C", "8f", 0.0587, 0.056, 0.5881], ["O", "8f", 0.095, 0.2095, 0.5518], ["O", "8f", 0.1094, -0.0134, 0.7527], ["N", "8f", 0.1504, 0.4624, 0.3243], ["H", "8f", 0.129, 0.4208, 0.7349], ["H", "8f", 0.2021, 0.4828, 0.9614], ["H", "8f", 0.2157, 0.3776, 0.327]], "relaxed_in": "r²SCAN+U+rVV10 (U = 2.5 eV on Fe)", "starting_structure": "a measured one from the Crystallography Open Database"}, "ground_state": {"method": "r²SCAN+U+rVV10", "program": "dft", "energy_above_hull_meV_per_atom": 54, "magnetic_order": "antiferromagnetic"}, "notes_on_the_results": {"notes": ["For the interpolation, each force constant, apart from the dipoles' part, which is summed by Ewald's method, is shared among its pair's periodic images, with weights that fall as the seventh power of their distance, and the shares are then adjusted to meet Born and Huang's conditions of rotational invariance and zero stress. That leaves the modes at the superlattice's own wavevectors as they were calculated.", "The zone's boundary is listed only where a wave doubles the cell. The softest mode there has 41% of its kinetic energy on Fe, 32% on O and 16% on N. H moves furthest.", "A mode at Γ or on the zone's boundary is too soft, beside the calculation's noise, to be sure of its frequency or that it's real, so the displacements are unsettled and may be far off, and the sums at 50 to 200 K are less sure than the rest.", "The forces are those of its calculated antiferromagnetic order at 0 K.", "The dispersion's lines are in the reciprocal axes of the conventional cell, and run from Γ up to the wave that doubles the primitive cell. A point with * is interpolated, which is least sure for the lowest branches, and can make a real mode imaginary, or an imaginary one real. At ζ = 0 the longitudinal modes have their shift for that direction."]}, "run_times": {"this_property": ["r²SCAN+U+rVV10 single point, 208 runs (spin-polarised): from 35 s (30 atoms, 128 k-points) to 5.0 min (60 atoms, 64 k-points) on 16 vCPUs (AMD EPYC), summing to 8.2 h.", "PBEsol+U single point, 2 runs (30 atoms, 36 k-points, spin-polarised): 24 to 36 s each on 4 vCPUs (AMD EPYC).", "PBEsol+U search for the lowest filling of the orbitals (30 atoms, 12 k-points, spin-polarised, light settings): 2.3 min on 4 vCPUs (AMD EPYC).", "PBEsol+U relaxation, 2 runs (30 atoms, spin-polarised): 32 s (144 k-points, 2 steps) and 35 s (36 k-points, 11 steps) on 16 vCPUs (AMD EPYC).", "PBEsol+U single point with band energies, 2 runs (30 atoms, 144 k-points, spin-polarised): 31 s (bands at 39 k-points) and 35 s (bands at 77 k-points) on 16 vCPUs (AMD EPYC).", "PBEsol+U DFPT permittivity and Born charges with their ground state (30 atoms, 45 k-points, 96-point k-mesh for the field's response in a reduced basis, spin-polarised): 3.8 min on 16 vCPUs (AMD EPYC).", "phonopy, phonon spectrum and thermal properties from given force constants (30 atoms): 18 s on 4 vCPUs (AMD EPYC).", "phonopy, phonon spectrum and thermal properties from given force constants (30 atoms): 2.8 min on 1 vCPU (Intel Xeon).", "phonopy, phonon density of states from given force constants (30 atoms): 60 s on 1 vCPU (Intel Xeon).", "phonopy, phonon dispersion from given force constants (30 atoms): 2 s on 1 vCPU (Intel Xeon).", "Together these used 132 vCPU-hours."]}}